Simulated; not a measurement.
{"formula": "NaCuBr4", "space_group": "P2_1/c", "property": "spin–orbit splittings at the band edges", "method": {"name": "r²SCAN with spin–orbit coupling", "program": "dft", "known_error": "In our tests on 11 semiconductors with no atom heavier than tellurium, r²SCAN's split-off energies were typically 5% under the measured ones (in Carrier and Wei, arXiv:cond-mat/0403409), while its gaps are usually too narrow, and its spin splittings have had only one test against measurement (Sakano et al., arXiv:1205.3005)."}, "notes": ["The bands, and so the gap, were made self-consistent with spin–orbit coupling, with no atom moved.", "The crystal has an inversion, which with time reversal keeps every level twofold, so no band's spins are split.", "Coordinates of k are in the reciprocal axes of the conventional cell."], "caution": "The crystal's structure or ground state is in some doubt; see the notes after the results.", "structure": {"cell": {"a": 6.859, "b": 4.154, "c": 12.874, "beta": 119.04}, "sites": [["Na", "2a", 0, 0, 0], ["Cu", "2d", 0.5, 0, 0.5], ["Br", "4e", 0.2153, 0.1745, 0.858], ["Br", "4e", 0.3298, 0.0077, 0.6184]], "relaxed_in": "r²SCAN+rVV10", "starting_structure": "a calculated one from the Alexandria database"}, "values": {"r²SCAN_gap_without_the_coupling_eV": 0.32, "r²SCAN_gap_with_the_coupling_eV": 0.31, "valence_top_at": "near k = (0.5, 0.08, 0)", "conduction_bottom_at": "zone-boundary point k = (0.5, 0, 0)", "valence_spin_splitting_meV": 0, "valence_spin_splitting_coefficient_α_eV_Å": 0, "conduction_spin_splitting_meV": 0, "conduction_spin_splitting_coefficient_α_eV_Å": 0}, "ground_state": {"method": "r²SCAN+rVV10", "program": "dft", "energy_above_hull_meV_per_atom": 64, "magnetic_order": "none"}, "notes_on_the_results": {"notes": ["Without the coupling, neither edge is a threefold level that lies clear of the other bands, so no split-off energy is given.", "The remaining notes are on the crystal's structure and ground state.", "In r²SCAN+rVV10, a gap as narrow as this crystal's is often half the real one, or less."]}, "run_times": {"this_property": ["r²SCAN single point, 2 runs (12 atoms): 13 s (30 k-points) and 24 s (120 k-points) on 4 vCPUs (Intel Xeon).", "r²SCAN single point with band energies, 2 runs (12 atoms, 72 k-points): 9 s (bands at 33 k-points) and 18 s (bands at 148 k-points) on 16 vCPUs (Intel Xeon).", "r²SCAN single point with band energies (12 atoms, 72 k-points, bands at 27 k-points): 28 s on 4 vCPUs (Intel Xeon).", "r²SCAN+SOC single point with band energies (12 atoms, 48 k-points, with a search for the band edges over many further k-points): 18 s on 16 vCPUs (Intel Xeon).", "Together these used 16 vCPU-minutes."]}}